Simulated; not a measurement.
{"formula": "Pd5InAl4", "space_group": "P4/mmm", "property": "relaxed structure and formation energy", "method": {"name": "r²SCAN", "program": "dft", "known_error": "On alloys and other crystals with few anions or none in our tests, it missed measured formation enthalpies by 0.05 eV per atom and volumes by 1.5% on average. Its competing phases and elements may have used any of our builds. Put on one zero, their energies agreed within 0.13 meV per atom in nine of ten, but about one magnetic run in fifty ended in another state."}, "notes": ["A learned potential took the relaxation's first steps, and DFT finished it. No distortion of lower symmetry was looked for, except any that an order of spins or orbitals brings, so the crystal may be unstable against one.", "The hull is built from a list of measured and predicted phases of these elements, in the same method. Most of those were relaxed by a learned potential and then loosely by DFT, which in a few left the potential's cell as it was.", "In our tests the cohesive energies of 22 transition metals missed by 0.4 eV per atom on average, and a compound carries its elements' errors in proportion.", "The states at the Fermi level are averaged over about 0.1 eV.", "A label such as Pd1 counts that element's sites, in the structure's order.", "The formation energy is relative to fcc Pd (ferromagnetic in r²SCAN, unlike the real metal; the moments lower that metal by about 10 meV per Pd atom), tetragonal In and fcc Al.", "Our list of phases has no other structure of this formula, so none was compared."], "structure": {"cell": {"a": 3.06, "c": 15.863}, "sites": [["Pd", "1a", 0, 0, 0], ["Pd", "2g", 0, 0, 0.1922], ["Pd", "2g", 0, 0, 0.3793], ["In", "1d", 0.5, 0.5, 0.5], ["Al", "2h", 0.5, 0.5, 0.096], ["Al", "2h", 0.5, 0.5, 0.2885]], "relaxed_in": "r²SCAN", "before_relaxation": {"source": "a calculated one from the Alexandria database", "space_group": "P4/mmm", "cell": {"a": 3.116, "c": 15.698}, "sites": [["Pd", "1a", 0, 0, 0], ["Pd", "2g", 0, 0, 0.1906], ["Pd", "2g", 0, 0, 0.3789], ["In", "1d", 0.5, 0.5, 0.5], ["Al", "2h", 0.5, 0.5, 0.0959], ["Al", "2h", 0.5, 0.5, 0.2881]]}}, "values": {"formation_energy_eV_per_atom": -0.83, "energy_above_hull_meV_per_atom": 25, "cohesive_energy_eV_per_atom": 4.56, "band_gap_eV": 0.0, "states_at_fermi_level_per_eV_per_atom": 0.29, "unenhanced_sommerfeld_coefficient_mJ_per_K2_per_mol_of_atoms": 0.69, "density_g_per_cm3": 8.44, "volume_Å3_per_atom": 14.86, "magnetic_order": "none", "dimensions_of_bonding": 3, "is_polar": false, "nearest_neighbours_Å": {"Pd–Al": 2.6, "Pd–In": 2.89}, "neighbours": {"Pd1": "8 Al at 2.65 Å and 6 Pd (2 at 3.05 and 4 at 3.06 Å)", "Pd2": "8 Al at 2.65 Å and 6 Pd (1 at 2.97, 1 at 3.05 and 4 at 3.06 Å)", "Pd3": "4 Al at 2.60 Å, 4 In at 2.89 Å and 5 Pd (1 at 2.97 and 4 at 3.06 Å)", "In": "8 Pd at 2.89 Å and 4 In at 3.06 Å", "Al1": "8 Pd at 2.65 Å and 6 Al (1 at 3.04, 1 at 3.05 and 4 at 3.06 Å)", "Al2": "8 Pd (4 at 2.60 and 4 at 2.65 Å) and 5 Al (1 at 3.05 and 4 at 3.06 Å)"}, "shortest_distances_of_other_pairs_Å": {"In–Al": 3.35}, "lowest_mixture_of_other_formulas": [{"formula": "PdAl", "space_group": "P2_13", "share_of_atoms": 0.8, "formation_energy_eV_per_atom": -0.926, "structure_is_from": "the Materials Project"}, {"formula": "Pd13In9", "space_group": "P-3m1", "share_of_atoms": 0.105, "formation_energy_eV_per_atom": -0.588, "structure_is_by_analogy": true}, {"formula": "Pd2In3", "space_group": "P-3m1", "share_of_atoms": 0.095, "formation_energy_eV_per_atom": -0.556, "structure_is_from": "the Materials Project"}], "energy_above_that_mixture_meV_per_atom": 25}, "notes_on_the_results": {"notes": ["The relaxed crystal is itself among the listed phases, one from Alexandria.", "No lower state came from starting with parallel spins."]}, "run_times": {"relaxation_and_ground_state": ["The learned potential PET-MAD, first guess at the structure, which DFT may not use (10 atoms): 16 s on 4 vCPUs (AMD EPYC).", "r²SCAN single point, 5 runs (10 atoms): from 5 s (256 k-points, light settings) to 13 s (256 k-points, spin-polarised, light settings) on 4 vCPUs (AMD EPYC), summing to 45 s.", "r²SCAN relaxation, 2 runs (10 atoms): 10 s (288 k-points, 6 steps) and 10 s (576 k-points, 4 steps) on 16 vCPUs (AMD EPYC).", "r²SCAN single point with band energies (10 atoms, 324 k-points, bands at 162 k-points): 7 s on 16 vCPUs (AMD EPYC).", "Together these used 11 vCPU-minutes."]}}